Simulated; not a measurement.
{"formula": "GdOF", "space_group": "R-3m", "property": "surface energy and band edges", "of": {"face": "(0 1 -1 2)", "termination": "OF, with Gd at 0.73 Å beneath it as cut"}, "method": {"name": "r²SCAN on a slab, with HSE06 for the band edges that are marked so", "program": "dft", "known_error": "Magnets with a gap are untested, and on ten faces of other crystals ionisation energies were on average 0.8 eV too low in r²SCAN and 0.4 eV off in HSE06, and up to 1.7 and 1.1 too low."}, "notes": ["The slab was started in the crystal's magnetic order, and no other was tried at the face.", "The band edges are the crystal's own, and leave out the face's states in the gap.", "The moments are sizes, for each element's outermost atoms, however deep those lie. Each is within a sphere whose radius is about 0.4 of its atom's shortest bond, so a change in that bond at the face changes the value by that alone.", "The cut breaks 7.6 Gd–F (2.47 Å) and 7.6 Gd–O (2.30 Å) bonds per nm², for the two new faces together.", "The slab's atoms weren't shaken in DFT, so any distortion that orders the orbitals at the face may have been missed. In our tests with a U on six faces whose ions have a choice of orbitals, shaking lowered two surface energies, by 12 and 23%.", "The slab is bare and stoichiometric. A learned potential (PET-OMat, with Tb for Gd) chose its cut and starting positions, from which r²SCAN relaxed it, with its middle held. A reconstruction may have been missed.", "The remaining notes are on the crystal's structure and ground state.", "The gap in r²SCAN is typically 20 to 30% too narrow, by our tests.", "r²SCAN can choose the wrong magnetic order, or give one to a crystal that really has none."], "structure": {"cell": {"a": 3.861, "c": 19.27}, "sites": [["Gd", "6c", 0, 0, 0.2415], ["O", "6c", 0, 0, 0.1218], ["F", "6c", 0, 0, 0.3699]], "relaxed_in": "r²SCAN", "starting_structure": "a calculated one from the Materials Project", "slab": {"atoms": 36, "thickness_A": 19.0, "surface_cell": {"a": 3.86, "b": 6.8, "gamma": 90.0}}}, "values": {"surface_energy_J_per_m2": 0.81, "ionisation_energy_eV": 6.6, "electron_affinity_eV": 1.72, "ionisation_energy_hse06_eV": 7.32, "electron_affinity_hse06_eV": 0.94, "gap_at_face_eV": 4.67, "filled_surface_states_above_valence_top_eV": 0.21, "tensile_surface_stress_averaged_over_directions_N_per_m": 2.3, "outer_atoms_move_out_from_slab_middle_A": {"F": 0.1, "O": -0.1}, "moment_within_spheres_of_topmost_atoms_μB": {"Gd": 6.83}, "their_moment_within_spheres_in_the_crystal_μB": {"Gd": 6.87}}, "ground_state": {"method": "r²SCAN", "program": "dft", "energy_above_hull_meV_per_atom": 0, "magnetic_order": "antiferromagnetic"}, "run_times": {"this_property": ["The learned potential PET-OMat, first guess at the structure, which DFT may not use (6 atoms): 8 s on 4 vCPUs (AMD EPYC).", "The learned potential PET-OMat, screening and relaxations of candidate slabs, 3 runs (at most 96 atoms): from 37 s (1 face) to 2.6 min (13 faces) on 16 vCPUs (AMD EPYC), summing to 4.2 min.", "r²SCAN relaxation in a fixed cell (12 atoms, 25 k-points, spin-polarised, cell with vacuum, 4 steps): 26 s on 4 vCPUs (AMD EPYC).", "r²SCAN relaxation in a fixed cell, 5 runs (spin-polarised, cell with vacuum): from 14 s (18 atoms, 25 k-points, 3 steps) to 61 s (36 atoms, 15 k-points, 5 steps) on 16 vCPUs (AMD EPYC), summing to 3.3 min.", "r²SCAN single point, 8 runs (spin-polarised): from 16 s (6 atoms, 144 k-points) to 55 s (24 atoms, 8 k-points, cell with vacuum) on 4 vCPUs (AMD EPYC), summing to 3.7 min.", "r²SCAN single point, 4 runs (18 k-points, spin-polarised, cell with vacuum): from 20 s (24 atoms) to 53 s (36 atoms) on 16 vCPUs (AMD EPYC), summing to 2.3 min.", "r²SCAN single point with band energies, 3 runs (spin-polarised, cell with vacuum): from 18 s (18 atoms, 36 k-points, bands at 16 k-points) to 1.8 min (36 atoms, 18 k-points, bands at 32 k-points) on 16 vCPUs (AMD EPYC), summing to 2.9 min.", "r²SCAN single point with band energies, 2 runs (6 atoms, bands at 1 k-point, spin-polarised): 8 s (64 k-points) and 9 s (108 k-points) on 4 vCPUs (AMD EPYC).", "HSE06 single point with band energies (6 atoms, 64 k-points, bands at 2 k-points, spin-polarised): 18 s on 16 vCPUs (AMD EPYC).", "HSE06 single point, 3 runs (spin-polarised, cell with vacuum): from 41 s (12 atoms, 16 k-points) to 96 s (24 atoms, 8 k-points) on 16 vCPUs (AMD EPYC), summing to 3.8 min.", "Together these used 4.8 vCPU-hours.", "These runs were for 3 cuts of its faces together."]}}